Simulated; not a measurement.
{"formula": "Ba6Fe8S15", "space_group": "I4/m", "property": "band gap and magnetic moments under pressure", "method": {"name": "r²SCAN, from cells of slightly less and more volume with the shape and atoms relaxed, at 0 K", "program": "dft", "known_error": "In our tests of r²SCAN on nine mostly stiff crystals without moments, the gap's dE/d ln V was on average 1.0 eV from the measured one and its dE/dP 7 meV per GPa, though a soft crystal's error per GPa can be many times that, and those tests say nothing of a magnet's slopes."}, "notes": ["The remaining notes are on the crystal's structure and ground state.", "r²SCAN's large moments can open a gap in a chalcogenide or pnictide of Fe, Co or Ni that is really a metal, as FeSe is, though a real gap may also be over twice as wide.", "r²SCAN can choose the wrong magnetic order, or give one to a crystal that really has none."], "caution": "Some of these results are doubtful; see the notes after them.", "structure": {"cell": {"a": 11.55, "c": 10.15}, "sites": [["Ba", "4e", 0, 0, 0.3044], ["Ba", "8h", 0.1266, 0.2516, 0], ["Fe", "16i", 0.0636, 0.3452, 0.3703], ["S", "2a", 0, 0, 0], ["S", "4c", 0, 0.5, 0], ["S", "8h", 0.3065, 0.6105, 0], ["S", "16i", 0.078, 0.7233, 0.2304]], "relaxed_in": "r²SCAN", "starting_structure": "a measured one from the Crystallography Open Database"}, "values": {"gap_slope_with_pressure_meV_per_GPa": -2.8, "gap_slope_with_log_volume_eV": 0.13, "least_direct_gap_slope_with_log_volume_eV": 0.02, "log_moment_slope_with_log_volume": 0.13, "hydrostatic_bulk_modulus_GPa": 46.1}, "ground_state": {"method": "r²SCAN", "program": "dft", "energy_above_hull_meV_per_atom": 14, "band_gap_eV": 0.36, "magnetic_order": "antiferromagnetic"}, "notes_on_the_results": {"notes": ["With 1% less and more volume (steps of 0.01 in ln V), and the shape and atoms relaxed, in the same magnetic order, the pressure changes by +0.47 and −0.45 GPa, which is a bulk modulus of 46.1 GPa. Each 1% of volume changes a by 0.34% and c by 0.32%.", "The r²SCAN gap changes by −2 meV when squeezed and by +1 meV when stretched, so dE/d ln V is 0.13 eV and dE/dP is −2.8 meV per GPa.", "The least direct gap changes by −1 meV when squeezed and by 0 meV when stretched, so its dE/d ln V is 0.02 eV and its dE/dP is −0.4 meV per GPa.", "The integral of the spin density's size, which is 1.08 μB per atom, changes by −0.13% when squeezed and by +0.13% when stretched, so d ln m/d ln V is 0.13.", "A slope of under 1 eV in the volume is within the method's error, so even its sign is unsure."]}, "run_times": {"this_property": ["r²SCAN relaxation in a fixed cell, 5 runs (58 atoms, 36 k-points, spin-polarised): from 50 s (2 steps) to 96 s (4 steps) on 16 vCPUs (AMD EPYC), summing to 5.5 min.", "r²SCAN single point with band energies, 3 runs (58 atoms, 36 k-points, bands at 45 k-points, spin-polarised): 2.2 to 2.5 min each on 16 vCPUs (AMD EPYC), summing to 7.1 min.", "Together these used 3.4 vCPU-hours."]}}